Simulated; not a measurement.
{"formula": "LiTlPb2Cl6", "space_group": "R3", "property": "orbital make-up of the electronic states", "method": {"name": "r²SCAN+rVV10, with Löwdin's projections of the states", "program": "our DFT code", "known_error": "In our tests on 61 crystals, our DFT code and VASP agreed within 0.05 eV on a centre and 1 point on a share nine times in ten, but another choice of orbitals often changes a share by 10 to 60% of itself, and typically moves a centre by 0.1 eV, or by 0.3 for an early metal's d and 0.7 for a metal's p."}, "notes": ["Our DFT code projects the states on free atoms' orbitals, made orthogonal by Löwdin's method, and our own script averages over energy, so counts and shares are approximate.", "A shell's centre is the mean energy of the middle 80% of its filled states, over all its element's atoms, and its marks are the means around their 10% and 90% points. Its count includes its share of the bonds, so a formally empty shell has one too.", "Energies are from the valence-band top, and states are counted down to −17 eV. A shell may have gaps between its marks, so its centre is a mean and needn't be a level. Weight in a distant band can pull a mark far out, and the centre too.", "The shares of the highest filled and the lowest empty state are means over any states that are degenerate with them. Those within 0.3 eV can differ, since a flatter band nearby can outweigh that state.", "The rest of the states lies in shells that aren't named, such as most elements' outer s, or in no orbital, as between the atoms. Most metals' empty p shells aren't projected on, so their neighbours' counts and shares take in part of that weight.", "These states are calculated without spin–orbit coupling, which would split Pb 6p and Tl 6p.", "The remaining notes are on the crystal's structure and ground state.", "Without spin–orbit coupling, the gap in r²SCAN+rVV10 of a halide of Tl or Pb is typically about 10% too narrow.", "With spin–orbit coupling a gap in r²SCAN+rVV10 is usually too narrow, so it needn't be nearer the real one than the gap without."], "values": {"filled_shells": {"Tl 6s": {"electrons_per_atom": 2.0, "centre_eV": -3.16, "lower_mark_eV": -4.5, "upper_mark_eV": -0.4}, "Tl 6p": {"electrons_per_atom": 0.7, "centre_eV": null, "lower_mark_eV": null, "upper_mark_eV": -1.7}, "Pb 6s": {"electrons_per_atom": 2.0, "centre_eV": -6.18, "lower_mark_eV": -8.0, "upper_mark_eV": -0.7}, "Pb 6p": {"electrons_per_atom": 1.2, "centre_eV": null, "lower_mark_eV": null, "upper_mark_eV": -2.0}, "Cl 3p": {"electrons_per_atom": 5.5, "centre_eV": -2.08, "lower_mark_eV": -3.6, "upper_mark_eV": -0.9}}, "shares_within_0.3_eV_of_the_valence_band_top_percent": {"Cl 3p": 70, "Pb 6s": 14, "Tl 6s": 13, "Pb 6p": 1, "the rest": 1}, "shares_within_0.3_eV_of_the_conduction_band_bottom_percent": {"Pb 6p": 64, "Tl 6p": 14, "Cl 3p": 9, "the rest": 12}, "shares_of_the_highest_filled_state_percent": {"Cl 3p": 71, "Pb 6s": 25, "Tl 6s": 1, "Pb 6p": 1, "the rest": 1}, "shares_of_the_lowest_empty_state_percent": {"Pb 6p": 60, "Tl 6p": 19, "Cl 3p": 9, "the rest": 12}}, "structure": {"cell": {"a": 7.248, "c": 19.211}, "sites": [["Li", "3a", 0, 0, 0], ["Tl", "3a", 0, 0, 0.4809], ["Pb", "3a", 0, 0, 0.1998], ["Pb", "3a", 0, 0, 0.6842], ["Cl", "9b", 0.0342, 0.3479, 0.5983], ["Cl", "9b", 0.0779, 0.7072, 0.7586]], "relaxed_in": "r²SCAN+rVV10", "starting_structure": "a calculated one from the Alexandria database"}, "ground_state": {"method": "r²SCAN+rVV10", "program": "our DFT code", "energy_above_hull_meV_per_atom": 90, "magnetic_order": "none"}, "notes_on_the_results": {"notes": ["Part of Tl 6p lies far down, among the s bands, which pull its lower mark down to −14.5 eV, and can pull its centre too, which comes out at −5.00 eV, so neither is given as a value.", "Part of Pb 6p lies far down, among the s bands, which pull its lower mark down to −14.4 eV, and can pull its centre too, which comes out at −4.60 eV, so neither is given as a value."]}, "run_times": {"this_property": ["Our DFT code, r²SCAN+rVV10 single point with density of states (10 atoms, 5×5×5 k-mesh, 10×10×10 k-mesh for the density of states): 63 s on 16 vCPUs (Intel Xeon)."]}}